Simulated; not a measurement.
{"formula": "ZrPd14In", "space_group": "P4/mmm", "property": "optical response and colour of a metal", "method": {"name": "r²SCAN", "program": "dft", "known_error": "In our tests on 21 metals, its reflectance near 633 nm missed the measured one by 4 percentage points in the median, but by 19 to 28 in copper, TiN and AuAl₂, and in an earlier test by 38 in VN."}, "notes": ["The spectrum is that of independent particles, without local fields or spin–orbit coupling. The free electrons' damping isn't calculated, but taken as 0.1 eV. The transitions between bands are smeared by 0.1 eV, and their lifetimes, which would smooth peaks and dips, are left out.", "A reflectance is a flat surface's at normal incidence, and the colour is that of its mirror reflection in daylight. They and ε are means over polarisations. The film is free-standing and has that mean ε, and the sunlight is AM1.5G. The sphere is far smaller than the wavelength, and a value for a range is a mean over photon energy.", "The lowest plasmon is taken as the first energy at which ε₁ rises through zero with an ε₂ under 2, or under 5 if that zero is sharp."], "structure": {"cell": {"a": 5.621, "c": 7.838}, "sites": [["Zr", "1a", 0, 0, 0], ["Pd", "1b", 0, 0, 0.5], ["Pd", "1d", 0.5, 0.5, 0.5], ["Pd", "2e", 0, 0.5, 0.5], ["Pd", "2f", 0, 0.5, 0], ["Pd", "8r", 0.2483, 0.2483, 0.2506], ["In", "1c", 0.5, 0.5, 0]], "relaxed_in": "r²SCAN", "starting_structure": "a calculated one from the Alexandria database"}, "values": {"unscreened_plasma_energy_of_free_electrons_eV": 4.05, "least_unscreened_plasma_energy_over_polarisations_eV": 3.62, "polarisation_of_plasmon_and_onset": "across c", "lowest_plasmon_eV": null, "interband_onset_eV": null, "reflectance_percent": {"450 nm": 60, "550 nm": 60, "633 nm": 62, "650 nm": 63}, "permittivity_at_633_nm": {"ε1": -6.9, "ε2": 21}, "interband_ε2": {"0.5 eV": 79, "0.75 eV": 64, "1 eV": 47, "1.25 eV": 32, "1.5 eV": 29, "2 eV": 21, "3 eV": 13, "5 eV": 5.9}, "plasmonic_quality_−ε1/ε2_at_633_nm": 0.33, "colour_CIELAB": {"L*": 82, "a*": 1, "b*": 1, "C*": 1}, "sunlight_absorbed_by_an_opaque_piece_percent": 34, "daylight_through_a_10_nm_film_percent": 21, "width_of_hyperbolic_range_eV": 0.0, "absorption_of_a_small_sphere_in_water_um2_per_um3": {"400 to 700 nm": 15, "700 to 1350 nm": 4.2}, "mean_interband_ε2_from_800_to_2500_nm": 48}, "ground_state": {"method": "r²SCAN", "program": "dft", "energy_above_hull_meV_per_atom": 30, "magnetic_order": "none"}, "notes_on_the_results": {"notes": ["The free electrons' plasma energy is 4.05 eV (4.3 across c and 3.6 along c). The plasmon is given for light polarised across c, where the crystal conducts best. That polarisation's ε₁ first rises through zero at 8.40 eV, but with an ε₂ of 2.2 that is too damped to count as a plasmon. With such a loss a zero counts only if its width is under a fifth of its energy, and this one's width is 4.14 eV. That polarisation has no plasmon up to 24 eV.", "For light polarised across c, the ε₂ of the transitions between bands is already over 1 at 0.3 eV, the lowest energy that is looked at, so no onset is given.", "The absorption of a small sphere of it in water has no strong, clear peak between 0.5 and 5 eV, but rises to 89 μm² per μm³ by 5 eV. The sphere's plasmon needs ε₁ near −3.5 and a small ε₂."]}, "run_times": {"this_property": ["r²SCAN single point with independent-particle optics (16 atoms, 256 k-points, 290 bands, k·p interpolation between the k-points): 8.0 min on 4 vCPUs (Intel Xeon)."]}}